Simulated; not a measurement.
{"formula": "CaNpVO6", "space_group": "P2_1/c", "property": "Bader charges", "method": {"name": "r²SCAN+U (U = 1 eV on Np and 1 eV on V), with Bader's analysis of the density", "program": "our DFT code", "known_error": "In our tests on over 100 crystals, our DFT code's and VASP's mean charges of an element differed by 0.01 e in the median, and by about 0.3 e at most, in perchlorates, where our DFT code's match a calculation with all the electrons."}, "notes": ["Sites are numbered by element in the order of the structure's list, and are given only where an element's atoms differ by 0.05 e or more.", "A Bader charge is not an oxidation state: in a salt it's usually smaller, and in an alloy it also counts how the atoms share the space.", "Our own script averages the atoms' charges, and gives any maximum of the density on a bond between two like atoms of a non-metal or metalloid to those atoms.", "The values leave out spin–orbit coupling.", "The remaining notes are on the crystal's structure and ground state.", "The ground state's moments on neptunium are the spins alone, without the orbital moments that spin–orbit coupling brings. The real moments on neptunium, and their order, may be quite different, or they may vanish.", "An order of f orbitals can distort a crystal far more here than it really does.", "With spin–orbit coupling a gap in r²SCAN+U is usually too narrow, so it needn't be nearer the real one than the gap without.", "r²SCAN+U can choose the wrong magnetic order, or give one to a crystal that really has none."], "caution": "The crystal's structure or ground state is in some doubt; see the notes after the results.", "structure": {"cell": {"a": 5.09, "b": 11.037, "c": 8.87, "beta": 95.89}, "sites": [["Ca", "4e", 0.236, 0.1927, 0.4907], ["Np", "4e", 0.2383, 0.5664, 0.3367], ["V", "4e", 0.2772, 0.665, 0.7169], ["O", "4e", 0.0482, 0.6112, 0.5746], ["O", "4e", 0.0488, 0.049, 0.312], ["O", "4e", 0.0953, 0.7239, 0.8493], ["O", "4e", 0.4078, 0.7012, 0.1605], ["O", "4e", 0.4576, 0.0823, 0.6987], ["O", "4e", 0.4594, 0.1142, 0.0356]], "relaxed_in": "r²SCAN+U (U = 1 eV on Np and 1 eV on V)", "starting_structure": "a calculated one from the Alexandria database"}, "values": {"mean_charges_e": {"Ca": 1.67, "Np": 2.71, "V": 2.28, "O": -1.11}, "charges_of_unlike_sites_e": {"O1": -1.15, "O2": -1.06, "O3": -1.1, "O4": -1.11, "O5": -1.16, "O6": -1.08}, "mean_basin_volumes_Å3": {"Ca": 12.9, "Np": 15.2, "V": 7.0, "O": 14.8}}, "ground_state": {"method": "r²SCAN+U", "program": "our DFT code", "energy_above_hull_meV_per_atom": 32, "magnetic_order": "antiferromagnetic", "kind_of_order_is_decided_in_this_method": false}, "notes_on_the_results": {"notes": ["The remaining notes are on the crystal's structure and ground state.", "The crystal's relaxation began in space group P-31c with 18 atoms in the primitive cell, and didn't keep that symmetry.", "The magnetic order is undecided, since the states that were compared may fill their orbitals differently.", "Against the structure on which the magnetic orders were first compared, the lowest one's relaxation strains the crystal by up to 14.6% and shifts atoms by up to 1.01 Å.", "The ground state's band edges weren't searched for again with spin–orbit coupling, so its gap with that may be too wide."]}, "run_times": {"this_property": ["Our DFT code, r²SCAN+U single point with Bader charges (72 atoms, 48 k-points, spin-polarised): 11 min on 16 vCPUs (Intel Xeon)."]}}